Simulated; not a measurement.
{"material": "MoSeS on MoS₂", "family": "stacked monolayers of transition-metal dichalcogenides", "design": {"first": "MoS2", "second": "MoSeS"}, "what": "The band offsets of one monolayer on another. The barrier for an electron is the second sheet's conduction edge less the first's, and for a hole the first's valence edge less the second's. Where a sheet's two faces are of different elements, the one named last faces the other sheet. A polar sheet's free structure may be given either way up. No sheet's stability was tested. Structures are Cartesian, in Å.", "method": "Each free sheet is relaxed in r²SCAN+rVV10 within its structure type, after a rough relaxation in PBEsol. Its band edges against the vacuum are HSE06's, with r²SCAN's shift by spin–orbit coupling. A slightly strained common cell, relaxed in r²SCAN+rVV10, adds the dipole that joining makes. It stands for a twisted or incommensurate stack, on which the spacing and binding depend. The sheets' mixing of states and screening of each other are left out, as are excitons, and an alloy is one ordered cell. All is in VASP, without spin polarisation.", "check_against_measurements": {"summary": "Five measured barriers for electrons, all between dichalcogenides of Mo, W or Pt, were missed by 0.07 eV on average, and the difference between two that share a sheet by 0.13 eV, against 0.29 for predicting no change. Three are differences of excitons' energies that neglect their binding, so are probably too small (Baranowski 2017, Catanzaro 2023, Zhao 2024), one is converted from a valence offset (Li 2021, with Goryca 2019's gaps), and the only one from tunnelling spectra was missed by 0.26 eV (Zhang 2025). No polar sheet, no sheet of Zr, Hf or Pd, and no gap or binding energy was checked.", "properties": {"barrier for electrons": {"bar": "missed, with only five measured junctions and four independent changes, where it asks for six of each (their error in a change was 0.13 eV, against 0.29 for predicting none)", "least_change_taken_as_resolved": "0.3 eV"}}, "failed": {"barrier for holes": "an error in a change of 1.12 eV, against a bar of 0.35 and 1.07 for predicting no change, mostly through three doubtful measurements among nine"}}, "caution": "Some of these results are doubtful; see the notes after them.", "first": {"name": "MoS2", "formula": "MoS2", "structure_type": "trigonal prisms, like MoS₂", "edges_against_the_facing_vacuum_eV": {"r2SCAN": {"valence": -6.111, "conduction": -4.344}, "HSE06": {"valence": -6.361, "conduction": -4.207}, "HSE06_with_spin_orbit_shift": {"valence": -6.286, "conduction": -4.212}}, "edges_in_this_cell's_zone": ["K", "K"], "gap_eV": 2.074, "least_direct_gap_eV": 2.074, "vacuum_rise_from_far_to_facing_side_eV": 0.0, "before_relaxing": {"symbols": ["S", "Mo", "S"], "cell": [[3.1571, 0.0, 0.0], [-1.57855, 2.734129, 0.0], [0.0, 0.0, 17.153204]], "positions": [[-0.0, 1.822753, 7.0], [0.0, 0.0, 8.576602], [-0.0, 1.822753, 10.153204]]}, "relaxed": {"symbols": ["S", "Mo", "S"], "cell": [[3.174149, 0.0, 0.0], [-1.587075, 2.748894, 0.0], [0.0, 0.0, 17.111484]], "positions": [[-0.0, 1.832596, 7.0], [-0.0, 0.0, 8.555742], [-0.0, 1.832596, 10.111484]]}}, "second": {"name": "MoSeS", "formula": "MoSeS", "structure_type": "trigonal prisms, like MoS₂", "edges_against_the_facing_vacuum_eV": {"r2SCAN": {"valence": -6.197, "conduction": -4.538}, "HSE06": {"valence": -6.444, "conduction": -4.41}, "HSE06_with_spin_orbit_shift": {"valence": -6.354, "conduction": -4.416}}, "edges_in_this_cell's_zone": ["K", "K"], "gap_eV": 1.938, "least_direct_gap_eV": 1.938, "vacuum_rise_from_far_to_facing_side_eV": 0.748, "before_relaxing": {"symbols": ["S", "Mo", "Se"], "cell": [[3.1571, 0.0, 0.0], [-1.57855, 2.734129, 0.0], [0.0, 0.0, 17.374148]], "positions": [[-0.0, 1.822753, 7.0], [0.0, 0.0, 8.576602], [-0.0, 1.822753, 10.374148]]}, "relaxed": {"symbols": ["S", "Mo", "Se"], "cell": [[3.239897, 0.0, 0.0], [-1.619949, 2.805833, 0.0], [0.0, 0.0, 17.215508]], "positions": [[-0.0, 1.870555, 7.0], [-0.0, 0.0, 8.522285], [-0.0, 1.870555, 10.215508]]}}, "alignment": "type II, with electrons in MoSeS and holes in MoS₂, 1.88 eV apart", "barriers_from_first_into_second_eV": {"electron": -0.198, "hole": 0.062}, "stack": {"principal_strains": [[0.0104, 0.0104], [-0.0101, -0.0101]], "spacing_A": 3.392, "rigid_binding_meV_per_A2": 17.57, "rise_of_second_sheet_by_the_dipole_eV": 0.006, "before_relaxing": {"symbols": ["S", "Mo", "S", "S", "Mo", "S", "S", "Mo", "S", "S", "Mo", "S", "S", "Mo", "S", "S", "Mo", "S", "S", "Mo", "S", "S", "Mo", "Se", "S", "Mo", "Se", "S", "Mo", "Se", "S", "Mo", "Se", "S", "Mo", "Se", "S", "Mo", "Se", "S", "Mo", "Se"], "cell": [[8.485431, 0.0, 0.0], [-4.242715, 7.348599, 0.0], [0.0, 0.0, 23.728992]], "positions": [[3.636613, 0.699867, 7.0], [5.45492, 1.0498, 8.555742], [3.636613, 0.699867, 10.111484], [3.030511, 3.849267, 7.0], [4.848818, 4.1992, 8.555742], [3.030511, 3.849267, 10.111484], [0.606102, 1.749667, 7.0], [2.424409, 2.0996, 8.555742], [0.606102, 1.749667, 10.111484], [2.424409, 6.998666, 7.0], [0.0, 0.0, 8.555742], [2.424409, 6.998666, 10.111484], [0.0, 4.899067, 7.0], [1.818307, 5.248999, 8.555742], [0.0, 4.899067, 10.111484], [6.061022, 2.799467, 7.0], [-0.606102, 3.1494, 8.555742], [6.061022, 2.799467, 10.111484], [-3.030511, 5.948866, 7.0], [-1.212204, 6.298799, 8.555742], [-3.030511, 5.948866, 10.111484], [5.158818, 0.869867, 13.513484], [6.371022, 2.2696, 15.035769], [5.158818, 0.869867, 16.728992], [2.734409, 2.969467, 13.513484], [3.946614, 4.3692, 15.035769], [2.734409, 2.969467, 16.728992], [-2.114408, 7.168666, 13.513484], [3.340511, 1.2198, 15.035769], [-2.114408, 7.168666, 16.728992], [0.31, 5.069067, 13.513484], [1.522205, 6.468799, 15.035769], [0.31, 5.069067, 16.728992], [-0.296102, 1.919667, 13.513484], [0.916102, 3.3194, 15.035769], [-0.296102, 1.919667, 16.728992], [3.340511, 6.118867, 13.513484], [0.31, 0.17, 15.035769], [3.340511, 6.118867, 16.728992], [5.76492, 4.019267, 13.513484], [-1.508306, 5.418999, 15.035769], [5.76492, 4.019267, 16.728992]]}, "relaxed": {"symbols": ["S", "Mo", "S", "S", "Mo", "S", "S", "Mo", "S", "S", "Mo", "S", "S", "Mo", "S", "S", "Mo", "S", "S", "Mo", "S", "S", "Mo", "Se", "S", "Mo", "Se", "S", "Mo", "Se", "S", "Mo", "Se", "S", "Mo", "Se", "S", "Mo", "Se", "S", "Mo", "Se"], "cell": [[8.485431, 0.0, 0.0], [-4.242715, 7.348599, 0.0], [0.0, 0.0, 23.722664]], "positions": [[3.636329, 0.700007, 7.00209], [5.454539, 1.049613, 8.546128], [3.636245, 0.701108, 10.094909], [3.030763, 3.849462, 7.001855], [4.84952, 4.199227, 8.546763], [3.032286, 3.852075, 10.091319], [0.606151, 1.749441, 7.001919], [2.425062, 2.100103, 8.546309], [0.610139, 1.749239, 10.091132], [2.424668, 6.998616, 7.00209], [2.4e-05, -0.000291, 8.547609], [2.422406, 7.001117, 10.093768], [3.1e-05, 4.899075, 7.0], [1.818263, 5.249531, 8.545996], [-0.001988, 4.897922, 10.086132], [6.061144, 2.799356, 7.002012], [-0.606025, 3.148556, 8.545764], [6.061074, 2.796127, 10.093967], [-3.030646, 5.949003, 7.002184], [-1.212932, 6.299157, 8.546427], [-3.031625, 5.947564, 10.09487], [5.159301, 0.871404, 13.480508], [6.370225, 2.270285, 15.017371], [5.158808, 0.869668, 16.722457], [2.7337, 2.964829, 13.48424], [3.94624, 4.368694, 15.016792], [2.734297, 2.969535, 16.72233], [-2.113376, 7.169636, 13.481338], [3.340861, 1.218981, 15.017181], [-2.114338, 7.168495, 16.722059], [0.312091, 5.069983, 13.489972], [1.523202, 6.469618, 15.017347], [0.310066, 5.069047, 16.722649], [-0.300431, 1.921155, 13.485318], [0.916048, 3.31876, 15.017562], [-0.296018, 1.919766, 16.722664], [3.341625, 6.117043, 13.482813], [0.310147, 0.169876, 15.015986], [3.340145, 6.118948, 16.722411], [5.764459, 4.020592, 13.482536], [-1.508615, 5.419489, 15.016785], [5.76502, 4.019255, 16.722004]]}}, "notes_on_the_results": {"warnings": ["One barrier is too near zero for this method to settle the type of alignment."]}, "run_times": ["r²SCAN+rVV10 relaxation of a free sheet in VASP, on 10×10 k-points, 2 runs (3 atoms): 214 to 259 s each on 16 vCPUs (AMD EPYC).", "r²SCAN and HSE06 bands of a free sheet in VASP, on 18×18 k-points, 2 runs (3 atoms): 207 to 279 s each on 16 vCPUs (AMD EPYC, Intel Xeon).", "r²SCAN bands of a free sheet with spin–orbit coupling in VASP, on 36×36 k-points, 2 runs (3 atoms): 238 to 435 s each on 16 vCPUs (AMD EPYC, Intel Xeon).", "r²SCAN+rVV10 search for the stack's spacing in VASP, on 3×3 k-points (42 atoms): 854 s on 16 vCPUs (AMD EPYC).", "r²SCAN+rVV10 relaxation of the stack in VASP, on 3×3 k-points (42 atoms): 1,695 s on 16 vCPUs (AMD EPYC).", "r²SCAN+rVV10 energy and dipole of the stack in VASP, on 3×3 k-points (42 atoms): 649 s on 16 vCPUs (AMD EPYC).", "r²SCAN+rVV10 energy and dipole of the stack's lower sheet in VASP, on 3×3 k-points (21 atoms): 418 s on 16 vCPUs (AMD EPYC).", "r²SCAN+rVV10 energy and dipole of the stack's upper sheet in VASP, on 3×3 k-points (21 atoms): 361 s on 16 vCPUs (Intel Xeon)."]}